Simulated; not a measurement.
{"property": "adsorption energy", "adsorbate": "SiH3(NiPr2)", "adsorbate_name": "(diisopropylamino)silane", "adsorbate_formula": "C6H17NSi", "surface": "Ru(0001), with a quarter layer of O in hcp hollows (2×2)", "series": ["Adsorption of the monoaminosilanes on Ru(0001), with a quarter layer of O in hcp hollows (2×2), changing the amino group", "Adsorption of SiH3(NiPr2) on metals with adsorbed O, changing the metal, with its usual cover of O", "Adsorption of SiH3(NiPr2) on the metals, nitrides and oxides that meet in selective deposition, changing the surface", "Adsorption of SiH3(NiPr2) on Ru(0001), changing how the surface is ended"], "definition": "The energy of the slab with one adsorbate, less those of the relaxed clean slab and the free adsorbate, so that a negative one means binding. It has no zero-point, thermal or spin–orbit term.", "method": "Plane-wave PAW DFT, with a dipole correction and Gaussian smearing of 0.2 eV, extrapolated to none. r²SCAN+rVV10 relaxed the slabs at a cutoff of 570 eV with a shifted 2×2 mesh, and their energies are single points with a shifted 3×3 mesh. rev-vdW-DF2 and vdW-DF2 each relaxed the lowest structure and its references again, with no search of its own (so a looser form may be lower in it) and with the slab scaled to its own lattice, at 510 eV (570 for vdW-DF2). The free adsorbate is in a box, at Γ with 0.01 eV of smearing, relaxed from a conformer that the learned potential OrbMol chose. The DFT code's cutoffs are the middle of a smooth edge, and its single points have its search for lower electronic states. The slab's runs have no spin.", "slab": "The slab was cut from the bulk crystal, with 4 atomic layers. The lowest 2 are held at the bulk's places. Its cell has 64 Ru and 4 O, and one adsorbate on one side, which is 0.99 per nm².", "search": "The learned potential PET-MAD with D3 and another learned potential proposed poses from 240 starts and 48 further moves. DFT took a few steps in 13 trials, and went on to relax 5. The search was for the whole molecule, and didn't look for its reactions, whose products may lie much lower. Starts were put in contact, so a barrier may lie between the gas and a structure here.", "known_errors": "This sort of face wasn't checked against measurements. On others r²SCAN+rVV10 mostly bound small adsorbates too strongly, with mean errors of 23% for atoms, radicals and CO on bare metals, 31% for other molecules there and 41% on bare conducting compounds. Against the RPA on its own structures, on Cu, Ru, Mo and TiN, r²SCAN+rVV10 bound molecules more strongly by 0.42 eV on average (44%, in 38 cases), and atoms and radicals by 0.45 eV (12%, in 17). rev-vdW-DF2 did so by 21% and 13%. In 70 random cases, two searches that were at least as thorough as this one differed by over 0.05 eV in five (by up to 1.2 eV, or about 50%), and in a sixth only one of them found a minimum with the molecule whole. So a lower structure is missed in a few per cent or more. In 25 cases, 1.3 to 2 times the area moved the energy by 0.02 eV on average (1%), and 0.19 at most. On ten metallic faces two more held layers moved CO's and O's energies by 0.06 eV on average (2%), and by 0.13 at most.", "adsorption_energy_eV": {"r²SCAN+rVV10": -1.59, "rev-vdW-DF2": -1.38, "vdW-DF2": -1.08}, "agreement": "The 3 functionals agree on the sign. They span 0.51 eV, or 32% of r²SCAN+rVV10's value.", "lower_product_from_another_start": {"about": "So in r²SCAN+rVV10 the whole adsorbate is at best metastable. The barrier to this wasn't calculated and may be high, and other products may lie lower.", "binding": "It is split into C6H14NSi (bonded to the surface's O and Ru) and 3 × H (bonded to the surface's Ru). Within the adsorbate 3 Si–H bonds opened. Within the slab 2 Ru–O bonds opened.", "energy_from_the_same_zero_eV": {"r²SCAN+rVV10": -3.73, "rev-vdW-DF2": -3.33, "vdW-DF2": null}, "why_null": {"vdW-DF2": "It didn't keep this form in that functional. It is split into C6H15NSi (bonded to the surface's O and Ru) and 2 × H (bonded to the surface's Ru). Within the adsorbate 2 Si–H bonds opened. Within the slab 2 Ru–O bonds opened."}}, "log10_of_the_desorption_rate_per_s": {"about": "Only an estimate, which takes the binding energy for the barrier. Its prefactor of 1e16 per second is assumed, and could be off by two or three powers of ten. Each 0.1 eV of error in the energy is about another, and r²SCAN+rVV10 mostly binds too strongly, so the true rate is probably higher, and may lie outside the range. A reaction may come first.", "150 °C": {"r²SCAN+rVV10": -3, "range_over_the_functionals": [-3, 3]}, "300 °C": {"r²SCAN+rVV10": 2, "range_over_the_functionals": [2, 7]}}, "in_r²SCAN+rVV10": {"geometry": {"about": "A bond here is a distance within 0.4 Å of the sum of two covalent radii, or 0.3 Å with H.", "binding": "1 of its H is bonded to 1 Ru of the surface; its Si is bonded to 1 Ru of the surface.", "bonds_to_the_surface": {"adsorbate H (which had bonds to 1 Si) to surface Ru": {"ang": [1.73], "bond_index_ICOBI": [0.25]}, "adsorbate Si (which had bonds to 3 H and 1 N) to surface Ru": {"ang": [2.95], "bond_index_ICOBI": [0.12]}}, "height_of_its_lowest_Si_over_the_outermost_O_ang": 1.74, "its_most_changed_bonds_free_and_adsorbed_ang": {"Si–H": [[1.495, 1.613], [1.484, 1.475], [1.485, 1.477]], "Si–N": [[1.715, 1.703]]}, "largest_move_in_the_slab_but_for_H_ang": {"Ru": 0.06}, "shortest_distance_to_its_periodic_images_ang": 5.01}, "parts_of_the_energy_eV": {"straining_the_slab": 0.04, "straining_the_adsorbate": 0.26, "between_its_periodic_images_without_the_slab": -0.01, "joining_the_two_in_those_shapes": -1.88}, "rVV10's_term_within_the_whole_eV": -0.62, "bader_charges_e": {"net_on_the_adsorbate's_atoms": 0.16, "at_its_closest_bonds_before_and_after": {"adsorbate H (which had bonds to 1 Si)": [-0.71, -0.59], "adsorbate Si (which had bonds to 3 H and 1 N)": [2.9, 2.84], "surface Ru": [-0.01, 0.0]}}, "dipole_of_the_free_adsorbate_debye": 1.41, "work_function_clean_and_covered_eV": [5.29, 4.24], "d_band_centre_of_the_clean_site_from_the_fermi_level_eV": {"Ru": -1.64}, "other_relaxed_structures": [{"binding": "1 of its H is bonded to 1 Ru of the surface.", "closest_bonds": ["adsorbate H (which had bonds to 1 Si) to surface Ru, 1.72 Å"], "energy_from_the_same_zero_eV": -1.58}, {"binding": "1 of its H is bonded to 1 Ru of the surface.", "closest_bonds": ["adsorbate H (which had bonds to 1 C) to surface Ru, 1.99 Å"], "energy_from_the_same_zero_eV": -1.14}], "structure": {"about": "In Å, from the slab's nearest atom, with z along the outward normal.", "cell_ang": [[10.788, 0.0, 0.0], [-5.394, 9.343, 0.0], [0.0, 0.0, 28.0]], "adsorbate": ["Si -0.32 -0.36 2.91", "H 0.43 0.30 1.65", "H -1.60 0.35 3.10", "H -0.41 -1.83 2.78", "C 2.16 -1.46 5.61", "C 2.02 -0.78 4.25", "C 3.26 0.04 3.89", "N 0.77 0.01 4.17", "C 0.69 1.21 5.02", "C 0.69 2.50 4.20", "C -0.52 1.15 5.94", "H 2.25 -0.72 6.41", "H 1.29 -2.09 5.82", "H 3.05 -2.08 5.63", "H 1.93 -1.57 3.50", "H 3.47 0.80 4.64", "H 3.13 0.53 2.92", "H 4.13 -0.62 3.82", "H 1.59 1.20 5.64", "H -0.20 2.57 3.57", "H 1.56 2.54 3.54", "H 0.71 3.37 4.85", "H -0.50 0.23 6.54", "H -0.53 2.00 6.62", "H -1.45 1.17 5.37"], "nearest_atoms_of_the_slab": ["Ru 0.00 0.00 0.00", "O 2.70 -1.57 1.17", "O 0.00 3.12 1.16", "Ru 1.44 2.29 0.04", "Ru 2.71 0.08 0.03", "O -2.71 -1.57 1.18", "Ru -1.28 -2.40 0.04", "Ru -1.43 2.29 0.03", "Ru 1.27 -2.40 0.03", "Ru -2.71 0.08 0.04", "Ru 3.97 2.29 0.04", "Ru 5.39 0.00 -0.06", "O 5.40 3.11 1.18", "Ru 1.37 0.78 -2.06"]}}, "as_the_other_functionals_relaxed_it": {"rev-vdW-DF2": {"lattice_longer_by_percent": 0.5, "binding": "1 of its H is bonded to 1 Ru of the surface.", "bond_from_its_H_to_Ru_ang": 1.75}, "vdW-DF2": {"lattice_longer_by_percent": 3.6, "binding": "1 of its H is bonded to 1 Ru of the surface.", "bond_from_its_H_to_Ru_ang": 1.87}}, "orbital_levels_from_the_vacuum_eV": {"about": "An empty level within 1.2 eV of the vacuum is left out.", "r²SCAN+rVV10": {"free_adsorbate": {"highest_filled": -5.15}}}, "runs_below": "They are those on the slab with its adsorbate, and any that ran out of memory. The references' had like inputs, and are left out with their warnings. The first steps were stopped after six on purpose, which the DFT code can call a failure.", "run_times": ["relaxations with a learned potential, and not DFT (93 atoms): 30 s on one shared H100.", "search for poses with the learned potential PET-MAD-S 1.6.0 and D3 (93 atoms): 1,140 s on 16 vCPUs (AMD EPYC).", "r²SCAN+rVV10 first steps from several poses in the DFT code, 4 runs (93 atoms): 622 to 1,811 s each on 8 vCPUs (AMD EPYC, Intel Xeon).", "r²SCAN+rVV10 relaxation, 5 runs (93 atoms): 104 to 992 s each on 8 vCPUs (AMD EPYC, Intel Xeon).", "r²SCAN+rVV10 single point, 4 runs (93 atoms): 394 to 1,220 s each on 8 vCPUs (AMD EPYC, Intel Xeon).", "rev-vdW-DF2 relaxation, 2 runs (93 atoms): 145 to 321 s each on 8 vCPUs (AMD EPYC).", "rev-vdW-DF2 single point, 2 runs (93 atoms): 103 to 108 s each on 8 vCPUs (AMD EPYC).", "vdW-DF2 relaxation, 2 runs (93 atoms): 753 to 2,166 s each on 8 vCPUs (Intel Xeon).", "vdW-DF2 single point, 2 runs (93 atoms): 121 to 156 s each on 8 vCPUs (AMD EPYC, Intel Xeon)."]}